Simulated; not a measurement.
{"formula": "LaCeBeN3", "space_group": "P2_1/m", "property": "effective masses", "method": {"name": "r²SCAN without spin–orbit coupling or phonons, as the bare bands' conductivity masses, averaged over each edge's carriers at 300 K", "program": "The DFT code and BoltzTraP2 26.3.1", "known_error": "We have no test on f bands, whose masses depend strongly on the functional."}, "notes": ["A carrier's mass is the harmonic mean over directions.", "The distance to the next band is the least at one k-point, among the states within 0.1 eV of the edge.", "Coordinates of k are in the reciprocal axes of the conventional cell."], "caution": "Some of these results are doubtful; see the notes after them.", "values": {"electron_mass_mₑ": 0.95, "electron_masses_by_direction_mₑ": {"along b": 0.63, "at 11° from c": 0.78, "at 11° from the normal to the bc plane": 3.6}, "electron_density_of_states_mass_mₑ": 1.1, "effective_density_of_conduction_states_at_300_K_per_cm3": 3.1e+19, "conduction_bottom_at": "Γ", "distance_to_the_next_conduction_band_eV": 0.33, "hole_mass_mₑ": 1.3, "hole_masses_by_direction_mₑ": {"at 5° from a": 0.73, "at 5° from the normal to the ab plane": 2.1, "along b": 2.5}, "hole_density_of_states_mass_mₑ": 3.1, "effective_density_of_valence_states_at_300_K_per_cm3": 1.4e+20, "valence_top_at": "zone-boundary point k = (0, 0, 0.5)", "distance_to_the_next_valence_band_eV": 0.0}, "structure": {"cell": {"a": 6.984, "b": 3.428, "c": 7.403, "beta": 100.1}, "sites": [["La", "2e", 0.2145, 0.25, 0.1714], ["Ce", "2e", 0.1887, 0.25, 0.6537], ["Be", "2e", 0.6005, 0.25, 0.0715], ["N", "2e", 0.4921, 0.25, 0.8504], ["N", "2e", 0.8467, 0.25, 0.1254], ["N", "2e", 0.8509, 0.25, 0.5808]], "relaxed_in": "r²SCAN", "starting_structure": "a calculated one from the Alexandria database"}, "ground_state": {"method": "r²SCAN", "program": "dft", "energy_above_hull_meV_per_atom": 20, "magnetic_order": "none"}, "notes_on_the_results": {"notes": ["The conduction band may be cerium's 4f, which r²SCAN misplaces.", "The remaining notes are on the crystal's structure and ground state.", "At its size, the gap in r²SCAN is typically 20 to 40% too narrow, by our tests, and can be under half the real one."]}, "run_times": {"this_property": ["r²SCAN single point with band energies (12 atoms, 60 k-points, bands at 88 k-points): 40 s on 4 vCPUs (Intel Xeon).", "r²SCAN single point with band energies, 4 runs (12 atoms, 60 k-points): from 10 s (bands at 320 k-points) to 17 s (bands at 297 k-points) on 16 vCPUs, summing to 51 s.", "BoltzTraP2, band interpolation and Boltzmann transport (12 atoms, 6 bands, 602 irreducible k-points): 6 s on 4 vCPUs (AMD EPYC).", "Together these used 17 vCPU-minutes."]}}